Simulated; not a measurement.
{"property": "capture of carriers at a defect's level", "host": "Hf₀.₅Zr₀.₅O₂ in hafnia's polar orthorhombic form, with Hf and Zr in alternate (001) planes", "formula": "HfZrO4", "space_group": "Pc", "defect": "Ta on a site of Hf", "symbol": "Ta_Hf", "level": "(-2/-3)", "series": ["Capture at the levels of Ta_Hf in Hf₀.₅Zr₀.₅O₂ in hafnia's polar orthorhombic form, with Hf and Zr in alternate (001) planes", "Capture at the (-2/-3) level of Ta_Hf in Hf₀.₅Zr₀.₅O₂ in hafnia's polar orthorhombic form, with Hf and Zr in alternate (001) planes, alone and with a neighbouring defect", "Capture at the (-2/-3) level of defects on a site of Hf in Hf₀.₅Zr₀.₅O₂ in hafnia's polar orthorhombic form, with Hf and Zr in alternate (001) planes", "Capture at the (-2/-3) level of Ta on a cation's site, in several hosts"], "method": "Every value is calculated by DFT, and not measured, in our plane-wave PAW DFT code. Each is under its method's name: the screened hybrid HSE06; DD-r²SCAN, which is r²SCAN with a share of 1/ε∞ = 0.205 of unscreened exact exchange; the middle-range hybrid HISS; or plain r²SCAN, whose gap is too narrow. The cell has 144 sites, on r²SCAN's lattice, with one mean-value k-point and smooth cutoffs centred on 510 eV (HSE06 and HISS) and 540 eV (DD-r²SCAN and r²SCAN). Each charge's start came from a search of many sites, shapes and spins in r²SCAN and HSE06, on an earlier build. HSE06 relaxed those starts. To find two states that a downhill path joins, one charge's structure is then given the other charge and relaxed. Each method relaxed both states at those spins, and followed each along the line through the minima, with closed shells kept unpolarised. Lower electronic states were searched for at both minima's structures, and not at the other points. The points take a looser SCF tolerance than the default, which moved a test's energy by under 0.2 meV. Where the carrier leaves its orbital on the defect, the difference of the two curves is extended as a straight line. Levels have Kumagai and Oba's correction (Phys. Rev. B 89, 195205), and count from that method's own band edges. The ions beyond the cell are added, as a second vibration that a point charge displaces, to the relaxation energies, Huang–Rhys factors, light, barriers and cross-sections. Cross-sections follow Alkauskas, Yan and Van de Walle (Phys. Rev. B 90, 075202), on each method's anharmonic curves. All take HSE06's electron–phonon coupling with the bands within 26 meV of the edge, uncorrected for the cell's charge, and a point charge's Sommerfeld factor at HSE06's harmonic mean mass. That analysis is by our own code. There is no spin–orbit coupling, dispersion term, vibrational entropy or narrowing of the gap by vibrations.", "lab_check": {"result": "This kind missed most of the marks that were set before it was compared with measurements. Only its levels passed. The figures are HSE06's, mostly for Si, Ge and GaN, and no gate oxide or silicon nitride was checked.", "levels": "Passed in HSE06 and DD-r²SCAN, and missed in the other two. 55 of 57 were found, and missed by 0.13 eV on average (10% of the gap), and by up to 0.67. DD-r²SCAN's missed by 0.13, HISS's by 0.18 and r²SCAN's by 0.28. Differences within a host missed by 0.14 eV, which is 90% of their mean size, though those over 0.2 eV had the right sign in 93% of pairs. The only three in oxides (Ga₂O₃ and ZnO) were all about 0.4 eV too shallow (34 to 71% of their depth). HSE06's gaps of GaN and AlN are 8% too narrow, and the other hybrids' 5 to 16% too wide. Oxides' gaps may be further off.", "relaxation_energies": "Missed. 20 were too large by 0.17 eV on average (53% of the measured mean), as an offset and not a factor, and the other hybrids' were larger still. In GaN about 0.07 eV of that comes from how the measured ones are defined. Changes within a host were good to 28%, and those over 0.1 eV had the right sign in 96% of pairs. Ten phonon energies were 37% too low, largely as they leave out the ions beyond the cell.", "light": "Missed. All 16 energies were too low, by 0.45 eV on average (17%; DD-r²SCAN's missed by 12% and HISS's by 11%) and by up to 1.3 in ZnO, though changes over 0.2 eV within a host all had the right sign. Ten widths in GaN were within 11% on average, but their order was unreliable.", "cross_sections": "Missed badly. 30 of 44 got a value. The 16 that release under three times their relaxation energy were off by a median factor of 10, and by up to 10⁵. The other 14 were off by a median factor of about 6,000, and by up to 10¹⁰ or more, nearly all too low, as were all 7 at attractive centres.", "barriers": "Missed. The cross-sections' own had a value for only 11, which missed by 0.02 eV on average, or as much as their size. Of the 16 classical barriers on the curves, 8 were under 0.1 eV, and the rest were 0.12 to 2.3 eV. So a high barrier or a small cross-section here doesn't show that the real capture is slow."}, "known_error": "A random sample, of 69 levels of 25 defects, was repeated in HSE06 in a cell about twice as large, at one k-point. In gaps over 2 eV the levels moved by 0.3% of the gap on average, the relaxation energies by 1.5% of their mean and the barriers by 5% of theirs. In narrower gaps those were 1.3%, 7% and 27%, the last mostly in a few cases. Cross-sections typically moved under twofold, but at worst by over 10⁵ (in Ge). By the later, fuller set of those repeats, about one in nine distances between the minima, and one in seven Huang–Rhys factors, moved by 10% or more. Searching 26 crossings in all coordinates changed their barriers by about 20% of their mean, and lowered 5 by over 0.1 eV. In a small cell, VASP's HSE06 repeated 172 sums of the two relaxation energies to 0.3% of their mean in the wider gaps, and to 0.5% in the narrower. In one more it ended in another electronic state, and was 55% higher. A barrier that rests on an extended curve is rough. Searching 61 defects again, with three times the random moves, found a lower state at 7 of their 183 stable charges (4%).", "definitions": "Q is the mass-weighted distance along the straight line from the higher charge's minimum (x = 0) to the lower's (x = 1). A charge's relaxation energy is its energy at the other's structure above its own minimum. Its phonon energy is from the cell's curvature along Q about that minimum, and its Huang–Rhys factor counts the phonons in its relaxation. A barrier on the curves is the least classical energy at which the two states meet, with the carrier at its band's edge. Tunnelling or a crossing off the line can make a real activation energy far lower, and a repulsive centre's field adds to it. Marcus's is (released − λ)²/4λ, for the mean relaxation energy λ, where the two are within twofold. A capture is inverted if it releases more than the final charge's relaxation energy. Light's energies are vertical ones, between the level and that band's edge. They're given where they lie in the gap and both charges keep the carrier on the defect, and don't show that it glows. A width is at half height, for a Gaussian. It takes one vibration along the line for all those in the cell, and so is narrower than they would give wherever soft and stiff ones both take part. A cross-section is for direct capture by many phonons alone, into one final structure, and is the coefficient over √(3kT/m), with the density-of-states mass. It leaves out capture through excited or hydrogen-like states, other vibrations, Auger capture and light, so a real one can be far larger. The carrier is taken to be in its band, though many oxides trap holes by themselves. A host's atom between the sites, with an empty site beside it, has sometimes just swung aside by about 1 Å, with its bonds whole. A small v is a vacancy.", "notes_with_values_in_HSE06_unless_they_name_another_method": ["In this host HSE06 traps a hole with no defect, about 0.35 eV from its band's edge. So a defect binds one only by as much as its level is deeper than that.", "Some of these results are doubtful; see the notes after them."], "band_gap_eV": {"HSE06": 5.62, "DD-r²SCAN": 6.33, "HISS": 6.49, "r²SCAN": 4.47}, "level_above_valence_band_eV": {"HSE06": 5.07, "DD-r²SCAN": 5.54, "HISS": 5.87, "r²SCAN": 4.26}, "distance_between_the_minima_u½Å": {"HSE06": 8.42, "DD-r²SCAN": 8.31, "HISS": 8.49, "r²SCAN": 8.12}, "longest_move_of_an_atom_Å": {"HSE06": 0.51, "DD-r²SCAN": 0.51, "HISS": 0.53, "r²SCAN": 0.49}, "part_of_each_relaxation_energy_from_ions_beyond_the_cell_eV": 0.29, "states": [{"charge": -2, "net_spin_μB": 1, "structure_in_HSE06": "One Ta lies 0.50 Å from a 7-fold site of Hf, with 6 O at 2.06 to 2.36 Å. Of the host's other atoms, these have drawn together: O–Zr from 3.23 to 2.51 Å.", "relaxation_energy_eV": {"HSE06": 1.13, "DD-r²SCAN": 1.17, "HISS": 1.27, "r²SCAN": 1.03}, "phonon_energy_meV": {"HSE06": 23, "DD-r²SCAN": 23, "HISS": 24, "r²SCAN": 22}, "Huang_Rhys_factor": {"HSE06": 41.0, "DD-r²SCAN": 42.0, "HISS": 45.0, "r²SCAN": 37.0}}, {"charge": -3, "net_spin_μB": 0, "structure_in_HSE06": "One Ta lies 0.71 Å from a 7-fold site of Hf, with 6 O at 2.02 to 2.83 Å. Of the host's other atoms, these have drawn together: O–Hf from 3.44 to 2.50 Å.", "relaxation_energy_eV": {"HSE06": 1.12, "DD-r²SCAN": 1.18, "HISS": 1.29, "r²SCAN": 0.92}, "phonon_energy_meV": {"HSE06": 17, "DD-r²SCAN": 17, "HISS": 18, "r²SCAN": 16}, "Huang_Rhys_factor": {"HSE06": 54.0, "DD-r²SCAN": 55.0, "HISS": 60.0, "r²SCAN": 42.0}}], "electron_capture": {"reaction": "Ta_Hf(-2) + e⁻ → Ta_Hf(-3)", "centre": "repulsive", "energy_released_eV": {"HSE06": 0.55, "DD-r²SCAN": 0.79, "HISS": 0.62, "r²SCAN": 0.21}, "barrier_rests_on_an_extended_curve_in": "HSE06", "barrier_on_the_curves_eV": {"DD-r²SCAN": 0.08}, "Marcus's_barrier_eV": {"HSE06": 0.07, "DD-r²SCAN": 0.03, "HISS": 0.08, "r²SCAN": 0.15}, "absorbed_light_that_frees_the_carrier_eV": {"HSE06": 1.68, "DD-r²SCAN": 1.96, "HISS": 1.89, "r²SCAN": 1.24}, "direct_multiphonon_cross_section_at_300_K_cm²": {"HSE06": 4e-19, "DD-r²SCAN": 1.6e-17, "HISS": 8.4e-20, "r²SCAN": 4.7e-21}, "its_range_among_the_hybrids_in_decades": 2.3, "in_HSE06": {"coupling_eV_per_u½Å": 0.041, "coupling_taken_at": "Ta_Hf(-3)", "Sommerfeld_factor_at_300_K": 0.0004, "coefficient_at_300_K_cm³_per_s": 3.4e-12, "cross_section_cm²": {"150 K": 6e-22, "450 K": 6.1e-18}, "its_activation_energy_near_300_K_eV": 0.2}}, "hole_capture": {"reaction": "Ta_Hf(-3) + h⁺ → Ta_Hf(-2)", "centre": "attractive", "energy_released_eV": {"HSE06": 5.07, "DD-r²SCAN": 5.54, "HISS": 5.87, "r²SCAN": 4.26}, "barrier_on_the_curves_eV": {"HSE06": "over 2.5", "DD-r²SCAN": "over 2.5", "HISS": "over 2.5", "r²SCAN": "over 2.5"}, "Marcus's_barrier_eV": {"HSE06": "over 2.5", "DD-r²SCAN": "over 2.5", "HISS": "over 2.5", "r²SCAN": "over 2.5"}, "emitted_light_eV": {"HSE06": 3.94, "DD-r²SCAN": 4.37, "HISS": 4.6, "r²SCAN": 3.23}, "its_width_at_0_K_eV": {"HSE06": 0.38, "DD-r²SCAN": 0.38, "HISS": 0.39, "r²SCAN": 0.38}, "doubts_on_the_cross_section": "In HSE06 the capture releases over three times its relaxation energy, where one vibration gives far too little, and other routes usually take over. An attractive centre often captures much faster through its hydrogen-like states.", "direct_multiphonon_cross_section_at_300_K_cm²": {"HSE06": "under 1e-24", "DD-r²SCAN": "under 1e-24", "HISS": "under 1e-24", "r²SCAN": "under 1e-24"}, "in_HSE06": {"coupling_eV_per_u½Å": 0.006, "coupling_taken_at": "Ta_Hf(-3)", "Sommerfeld_factor_at_300_K": 27.0}}, "agreement_between_methods": {"the_level_lies": {"in the gap's upper half": "HSE06, DD-r²SCAN, HISS and r²SCAN"}, "the_lower_barrier_on_the_curves_is": {"the electron's": "HSE06, DD-r²SCAN, HISS and r²SCAN"}, "the_electron's_capture_is": {"not inverted": "HSE06, DD-r²SCAN, HISS and r²SCAN"}, "the_hole's_capture_is": {"inverted": "HSE06, DD-r²SCAN, HISS and r²SCAN"}, "range_of_λ_among_the_hybrids_as_percent_of_its_mean": 13}, "atoms_in_HSE06": {"orbital_that_takes_the_carrier": "By Löwdin's projections at x = 0.4 and one k-point, which can make like atoms differ, it has 44% on Ta1 (mostly d), 15% on Zr3 (mostly d) and 11% on Hf1 (mostly d), and 3% on the half of the atoms that is furthest from the defect.", "bonds_and_near_distances_that_change_most_Å_from_-2_to_-3": ["O4–Ta1 2.144 → 2.969", "O7–Ta1 3.431 → 2.827", "O2–Hf2 3.072 → 2.502", "O3–Zr4 2.505 → 2.959", "Zr2–O2 3.296 → 2.996", "Hf1–O8 2.329 → 2.568"], "columns": "atom | place at x = 0, in Å from the defect's middle | move to x = 1, in Å | moments at x = 0 and 1, in μB | Bader charges likewise", "nearest_atoms": ["Ta1 | 0.00 0.00 0.00 | -0.23 0.26 0.30 | 0.63 0.00 | 1.97 1.69", "O1 | -1.26 1.44 -0.78 | -0.09 -0.04 -0.22 | 0.03 0.00 | -1.37 -1.37", "O2 | -0.03 0.66 1.96 | -0.11 -0.25 0.43 | 0.03 0.00 | -1.36 -1.35", "O3 | 1.15 1.07 -1.40 | -0.01 -0.30 0.30 | 0.04 0.00 | -1.38 -1.36", "O4 | 0.68 -1.46 -1.41 | 0.12 -0.32 -0.17 | 0.02 0.00 | -1.40 -1.36", "O5 | 0.79 -1.68 1.12 | 0.02 0.14 -0.10 | 0.02 0.00 | -1.39 -1.38", "O6 | -1.78 -1.16 1.03 | 0.00 -0.02 0.00 | 0.01 0.00 | -1.37 -1.38", "Zr1 | 1.87 -0.21 2.32 | -0.02 0.00 0.07 | 0.00 0.00 | 2.49 2.47", "Hf1 | 2.15 2.29 -0.06 | -0.10 -0.06 0.13 | 0.09 0.00 | 2.60 2.48", "O7 | -2.56 1.53 1.70 | 0.10 -0.10 -0.12 | 0.00 0.00 | -1.36 -1.38", "Zr2 | -0.76 -2.54 2.33 | 0.03 0.00 -0.01 | 0.01 0.00 | 2.73 2.73", "Zr3 | -0.77 2.49 2.41 | 0.12 -0.08 -0.08 | 0.02 0.00 | 2.72 2.45", "Zr4 | -0.63 2.35 -2.61 | -0.08 0.07 -0.10 | 0.01 0.00 | 2.73 2.72", "Hf2 | -0.37 -0.22 4.88 | 0.00 0.02 -0.08 | 0.00 0.00 | 2.77 2.77", "O8 | 3.26 3.79 -1.45 | 0.05 0.07 -0.01 | 0.00 0.00 | -1.40 -1.39"]}, "curves_in_HSE06": {"columns": "x | Q in u½Å | the cell's energy in eV above its own minimum, of Ta_Hf(-2) | of Ta_Hf(-3). Brackets mark a point that the curve leaves out, as one charge's electrons are changing their state there or before it, and a dash one that wasn't obtained.", "points": ["-0.55 | -4.66 | 2.662 | –", "-0.44 | -3.69 | 1.446 | (2.506)", "-0.31 | -2.62 | 0.622 | (1.700)", "-0.23 | -1.95 | 0.311 | (1.370)", "0.00 | 0.00 | 0.000 | (0.839)", "0.20 | 1.68 | 0.125 | 0.629", "0.40 | 3.37 | 0.346 | 0.459", "0.60 | 5.05 | 0.530 | 0.262", "0.80 | 6.74 | 0.672 | 0.080", "1.00 | 8.42 | 0.847 | 0.000", "1.28 | 10.75 | 1.399 | 0.222", "1.44 | 12.15 | 2.029 | 0.633", "1.63 | 13.73 | 3.110 | 1.438", "1.81 | 15.23 | 4.601 | 2.645"]}, "host_crystal": {"primitive_cell_Å": ["0.0000 5.0511 0.0000", "-0.0077 0.0000 5.0781", "5.2654 0.0000 -0.0080"], "supercell_matrix": [[-2, 1, -1], [1, -2, -1], [-1, -2, 1]], "nearest_image_Å": 12.5, "means_over_directions_in_r²SCAN": {"optical_permittivity": 4.88, "static_permittivity": 23.6, "mean_longitudinal_optical_phonon_meV": 83}, "masses_of_one_band_and_valley_in_HSE06": {"electron": {"density_of_states": 1.8, "harmonic_mean": 1.8}, "hole": {"density_of_states": 2.5, "harmonic_mean": 1.7}}}, "notes_on_the_results": {"notes_with_values_in_HSE06_unless_they_name_another_method": ["Ta_Hf(-2) is never the lowest charge (a negative U), by at least 0.09 eV: -1 and -3 are equal at 5.16 eV from the valence band's edge.", "At the other charge's structure Ta_Hf(-3) has a lower electronic state than the one whose values are given: by 0.12 eV in DD-r²SCAN (net spin 2 μB), 0.14 eV in HISS (net spin 2 μB) and 0.10 eV in r²SCAN (net spin 2 μB).", "When the lowest Ta_Hf(-3) was given a hole, it relaxed to a state 0.10 eV above the lowest Ta_Hf(-2).", "In HSE06 and r²SCAN the curves leave out one or more points at or between the minima, from where the energy or slope breaks from their trend, so barriers beyond that are less sure."]}, "run_times": ["HSE06 relaxation and search for lower electronic states in our DFT code, 4 runs (144 atoms): 38 to 43 s each on one H100.", "HSE06 in our DFT code: both charges' relaxations, the points of both curves, and the searches for lower electronic states (144 atoms): 290 s on one H100.", "HSE06 relaxation of the perfect supercell, and band edges in the primitive cell, in our DFT code (144 atoms): 24 s on one H200.", "HSE06 electron–phonon couplings with the band edges in our DFT code (144 atoms): 65 s on one H100.", "DD-r²SCAN in our DFT code: both charges' relaxations, the points of both curves, and the searches for lower electronic states (144 atoms): 374 s on one H100.", "DD-r²SCAN relaxation of the perfect supercell, and band edges in the primitive cell, in our DFT code (144 atoms): 24 s on one H200.", "HISS in our DFT code: both charges' relaxations, the points of both curves, and the searches for lower electronic states (144 atoms): 398 s on one H100.", "HISS relaxation of the perfect supercell, and band edges in the primitive cell, in our DFT code (144 atoms): 34 s on one H200.", "r²SCAN in our DFT code: both charges' relaxations, the points of both curves, and the searches for lower electronic states (144 atoms): 1,581 s on 32 vCPUs (AMD EPYC 9755).", "r²SCAN relaxation of the perfect supercell, and band edges in the primitive cell, in our DFT code (144 atoms): 17 s on 32 vCPUs (AMD EPYC)."]}